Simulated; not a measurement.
{"material": "amorphous SiO₂/largely crystalline HfO₂ with an oxide layer of 50% Ce and 50% Gd", "family": "dipole layers between amorphous silica and largely crystalline hafnia", "design": {"dopant": "Ce", "codopant": "Gd", "share": 50}, "added_cations_1e14_per_cm2": {"Ce": 3.63, "Gd": 3.63}, "method": "Learned potentials made this structure. NEP89 quenched the two films, and PET-MAD relaxed them, and then, with every mass set to 25 u, melted the middle of the stack at 5000 K, held it at 3200 K for 4.5 ps, cooled it to 1400 K in 9 ps and then to 100 K, and relaxed it. r²SCAN in VASP at 420 eV (PAW, Γ point, dipole correction) then relaxed it for up to 12 steps, towards 0.12 eV/Å. Atoms tagged 0 stayed where the potentials put them, and those tagged 2 moved as one body. A threshold shift is the vacuum step of a blank, which is the same stack with a layer of HfO₂, less this stack's. The learned potential is poor for open 4f shells, so it melted Y in place of Gd, and only the DFT relaxation tells the two apart. There Gd is trivalent, with its 4f electrons held in the core, so their levels are left out of the gap. Our DFT code has no PAW file of Eu, Gd or Yb with 4f in the core, so VASP calculated these cells. The undoped ones are our DFT code's.", "check_against_measurements": "This method missed its check: for six elements, differences between mean shifts were 0.32 V off, where 0.25 was allowed and predicting no change gives 0.44. That supports a large change's direction, and not its size. The other quantities are unchecked. No measured shift was compared for Ce. Measured with Gd alone, in other stacks: about −0.35 V from a cap of unknown dose, though +0.11 V without the gate's silicon overlayer (Caraveo-Frescas et al., Applied Physics Letters, 2012).", "limits": "There is no silicon channel, gate metal or fixed charge, and the layer was put at the interface by hand. The potentials have no explicit long-range electrostatics. PET-MAD's energies favour large dipoles more than r²SCAN's do, so it probably exaggerates differences between layers. The slab's free faces can set its gap. The melt's height is fixed by an assumed volume for each oxide, which the added thickness mostly repeats.", "note": "This is one small glass. Its step scatters from glass to glass by 0.6 to 1.2 V, depending on the layer, so only the mean of many is a prediction. A state's shares are of its weight inside VASP's PAW spheres, and another division would give other shares.", "zero_of_the_shifts": "The blank only adds HfO₂ to HfO₂, which should shift nothing, yet its vacuum step lies 0.26 ± 0.05 V from that of the stack with no layer, for an unknown cause. So the zero of these shifts is unsure by about that much, and those from the blank were mostly more negative than the measured ones.", "threshold_shift_of_all_cells_V": {"mean": -0.372, "standard_error": 0.061, "cells": 125, "mean_from_the_stack_with_no_layer": -0.116}, "r2SCAN": {"vacuum_step_hafnia_less_silica_eV": -2.279, "slab_gap_eV": 1.687, "highest_filled_state_shares": {"O": 0.97, "Si": 0.01, "Hf": 0.0, "Ce": 0.01, "Gd": 0.01}, "lowest_empty_state_shares": {"O": 0.01, "Si": 0.0, "Hf": 0.0, "Ce": 0.99, "Gd": 0.0}, "threshold_shift_V": 0.941, "largest_force_left_eV_per_angstrom": 0.2, "dopants": {"Ce": {"effective_coordination_number": 4.68, "oxygen_bond_angstrom": 2.224, "share_of_its_oxygens_on_Si": 0.47, "share_of_its_oxygens_on_Hf": 0.42}, "Gd": {"effective_coordination_number": 6.6, "oxygen_bond_angstrom": 2.359, "share_of_its_oxygens_on_Si": 0.35, "share_of_its_oxygens_on_Hf": 0.58}}, "Si_O_Si_bridges": 40, "oxygens_on_one_Si": 16, "O_O_bonds": 0}, "structure_from_the_learned_potentials": {"cell_angstrom": [10.5, 10.5, 30.0], "elements": "O Si O O O O Si O O O Si O O O Si O O Si O Si O Si O O O Si O Si Si O Si Si O O O O Si O O O O O Si O O O O O Si Si Si Si O O O O O O O O Si O O Si Si Si O O Si O Si O Hf O O O Hf Hf Hf O O O Hf Hf O O O Hf Hf O O Hf O O O O Hf O O Hf Hf Hf O O O O O O Hf O Hf O O O O O Hf O Hf Hf O Hf O Hf O O O O O O Hf O Hf O O O O O Hf Hf O O O O Ce O O O O Gd O O O Gd Ce O Ce O Gd O O Ce O Gd O O", "tags": "1010111101100101101110101000101111011100001000010010101001000001011011002222222111221221121211111221122211222111212121212121212122112212121112111111111111111111111111", "positions_angstrom": [[3.754, 7.784, 12.817], [9.276, 6.598, 9.118], [2.74, 0.261, 11.527], [2.996, 5.014, 5.402], [6.768, 2.496, 11.342], [0.01, 5.706, 13.771], [0.896, 5.965, 12.406], [9.01, 4.732, 15.921], [1.563, 6.036, 7.132], [8.387, 6.342, 10.514], [10.139, 1.716, 12.827], [9.256, 2.443, 7.686], [2.486, 1.594, 9.126], [5.702, 9.371, 16.886], [8.118, 1.306, 7.575], [7.091, 10.406, 11.14], [2.313, 5.218, 12.89], [5.619, 5.34, 8.673], [4.897, 1.205, 10.288], [3.391, 0.607, 10.139], [7.262, 4.763, 12.323], [3.418, 9.474, 7.656], [1.79, 9.666, 17.604], [8.483, 7.932, 8.6], [3.036, 0.044, 14.785], [4.455, 5.193, 6.104], [5.246, 6.572, 5.742], [1.819, 4.564, 6.469], [5.097, 8.033, 16.161], [4.248, 5.209, 7.762], [2.669, 8.32, 17.679], [0.834, 3.548, 10.603], [9.688, 10.206, 17.88], [0.809, 7.555, 12.263], [0.328, 7.123, 9.065], [6.31, 7.097, 12.278], [7.575, 10.452, 12.688], [2.378, 3.384, 11.091], [0.644, 3.569, 8.973], [4.739, 2.2, 7.819], [10.146, 8.079, 6.691], [4.772, 8.794, 7.08], [6.982, 5.992, 11.286], [6.522, 4.073, 8.153], [7.016, 1.912, 6.541], [3.622, 9.763, 9.258], [6.17, 6.789, 8.2], [8.395, 9.111, 13.063], [5.922, 2.996, 7.062], [5.887, 7.631, 6.827], [6.496, 1.214, 10.385], [8.675, 8.676, 7.175], [0.609, 0.546, 13.358], [8.685, 10.321, 7.223], [10.475, 2.389, 11.362], [0.257, 4.085, 6.366], [2.465, 3.141, 6.99], [0.392, 5.046, 11.145], [2.119, 8.528, 7.509], [7.323, 1.287, 8.99], [10.026, 3.853, 7.819], [3.101, 0.407, 6.923], [5.366, 3.873, 5.802], [5.081, 7.156, 13.402], [0.922, 7.451, 7.571], [6.213, 3.523, 12.453], [1.231, 2.415, 16.363], [9.201, 5.213, 8.22], [3.141, 3.823, 12.457], [5.808, 5.466, 10.258], [3.167, 1.871, 7.67], [7.318, 8.254, 6.337], [9.8, 2.491, 23.069], [8.446, 9.495, 24.529], [3.195, 5.991, 24.539], [8.445, 5.99, 24.531], [9.813, 5.99, 23.062], [7.144, 4.238, 24.168], [9.813, 9.492, 23.06], [1.882, 9.551, 20.447], [6.252, 0.203, 13.601], [4.39, 9.429, 20.957], [1.898, 7.741, 24.169], [7.15, 7.742, 24.16], [7.012, 9.443, 20.749], [8.387, 0.755, 22.579], [5.996, 2.493, 24.597], [0.374, 5.831, 19.342], [5.707, 9.431, 19.15], [3.137, 4.233, 22.588], [6.218, 3.048, 14.025], [1.891, 0.743, 24.176], [1.692, 4.226, 19.067], [1.76, 6.065, 20.827], [9.569, 5.979, 20.993], [3.95, 8.345, 18.764], [3.312, 0.7, 20.442], [0.743, 2.491, 24.599], [5.666, 4.239, 22.784], [8.139, 4.45, 20.408], [3.255, 4.442, 20.44], [4.561, 5.991, 23.067], [0.417, 4.239, 22.786], [6.005, 5.996, 24.589], [1.97, 1.464, 19.133], [6.581, 4.144, 16.878], [3.15, 7.743, 22.585], [5.665, 0.745, 22.784], [4.549, 2.492, 23.076], [9.852, 1.536, 20.263], [8.318, 7.816, 20.264], [4.307, 6.097, 20.893], [6.006, 9.49, 24.59], [4.255, 3.84, 18.778], [5.676, 7.743, 22.773], [7.205, 2.633, 20.222], [7.144, 0.744, 24.168], [4.318, 2.563, 16.506], [4.56, 9.493, 23.068], [7.947, 10.044, 16.84], [3.187, 2.494, 24.557], [2.932, 7.724, 20.505], [8.388, 4.232, 22.58], [0.432, 0.019, 19.36], [0.754, 5.995, 24.593], [7.211, 0.43, 18.638], [3.194, 9.494, 24.541], [9.146, 0.656, 15.591], [0.417, 0.746, 22.785], [3.136, 0.755, 22.59], [4.843, 4.778, 15.962], [7.262, 8.245, 18.54], [1.892, 4.238, 24.175], [8.437, 2.493, 24.548], [6.806, 1.355, 16.277], [0.428, 7.742, 22.776], [7.162, 6.003, 19.862], [8.4, 7.743, 22.575], [8.061, 0.748, 20.477], [2.618, 3.045, 17.682], [9.595, 9.482, 20.751], [0.753, 9.488, 24.592], [3.993, 2.544, 21.03], [4.665, 0.7, 18.991], [9.482, 7.738, 14.177], [5.582, 8.142, 14.627], [9.306, 4.516, 18.854], [4.926, 5.708, 14.222], [3.445, 7.974, 16.296], [1.265, 4.107, 14.837], [8.353, 8.122, 16.013], [2.841, 4.7, 16.387], [2.961, 2.964, 13.812], [7.847, 6.21, 17.44], [4.795, 1.122, 14.817], [5.595, 6.572, 16.762], [0.781, 0.279, 15.703], [9.553, 7.213, 18.727], [2.188, 9.265, 12.929], [10.132, 2.894, 13.968], [1.849, 7.186, 18.539], [8.211, 2.972, 15.351], [0.656, 8.784, 14.831], [5.948, 2.365, 18.18], [8.581, 1.233, 12.864], [4.689, 3.927, 12.073]]}, "structure_after_r2SCAN": {"cell_angstrom": [10.5, 10.5, 30.0], "elements": "O Si O O O O Si O O O Si O O O Si O O Si O Si O Si O O O Si O Si Si O Si Si O O O O Si O O O O O Si O O O O O Si Si Si Si O O O O O O O O Si O O Si Si Si O O Si O Si O Hf O O O Hf Hf Hf O O O Hf Hf O O O Hf Hf O O Hf O O O O Hf O O Hf Hf Hf O O O O O O Hf O Hf O O O O O Hf O Hf Hf O Hf O Hf O O O O O O Hf O Hf O O O O O Hf Hf O O O O Ce O O O O Gd O O O Gd Ce O Ce O Gd O O Ce O Gd O O", "tags": "1010111101100101101110101000101111011100001000010010101001000001011011002222222111221221121211111221122211222111212121212121212122112212121112111111111111111111111111", "positions_angstrom": [[3.942, 7.631, 12.883], [9.276, 6.598, 9.118], [2.84, 0.307, 11.553], [2.996, 5.014, 5.402], [6.806, 2.482, 11.286], [0.004, 5.744, 13.748], [0.932, 5.891, 12.403], [9.556, 4.338, 15.899], [1.563, 6.036, 7.132], [8.455, 6.332, 10.522], [10.265, 1.508, 12.713], [9.256, 2.443, 7.686], [2.486, 1.594, 9.126], [6.097, 9.381, 16.845], [8.118, 1.306, 7.575], [7.067, 10.384, 11.117], [2.333, 5.142, 12.938], [5.619, 5.34, 8.673], [4.908, 1.229, 10.261], [3.414, 0.621, 10.124], [7.36, 4.709, 12.273], [3.418, 9.474, 7.656], [2.112, 9.733, 17.526], [8.483, 7.932, 8.6], [3.153, 0.06, 14.67], [4.455, 5.193, 6.104], [5.246, 6.572, 5.742], [1.819, 4.564, 6.469], [5.448, 8.065, 16.138], [4.248, 5.209, 7.762], [3.02, 8.404, 17.585], [0.886, 3.479, 10.585], [10.016, 10.311, 17.802], [0.938, 7.486, 12.2], [0.328, 7.123, 9.065], [6.447, 7.038, 12.291], [7.602, 10.431, 12.644], [2.435, 3.355, 11.095], [0.644, 3.569, 8.973], [4.739, 2.2, 7.819], [10.146, 8.079, 6.691], [4.772, 8.794, 7.08], [7.059, 5.956, 11.265], [6.522, 4.073, 8.153], [7.016, 1.912, 6.541], [3.622, 9.763, 9.258], [6.17, 6.789, 8.2], [8.4, 9.073, 12.957], [5.922, 2.996, 7.062], [5.887, 7.631, 6.827], [6.498, 1.197, 10.358], [8.675, 8.676, 7.175], [0.594, 0.197, 13.148], [8.685, 10.321, 7.223], [10.569, 2.246, 11.281], [0.257, 4.085, 6.366], [2.465, 3.141, 6.99], [0.412, 4.946, 11.182], [2.119, 8.528, 7.509], [7.323, 1.287, 8.99], [10.026, 3.853, 7.819], [3.101, 0.407, 6.923], [5.366, 3.873, 5.802], [5.295, 7.063, 13.464], [0.922, 7.451, 7.571], [6.281, 3.508, 12.395], [1.491, 2.335, 16.402], [9.201, 5.213, 8.22], [3.192, 3.779, 12.472], [5.856, 5.461, 10.259], [3.167, 1.871, 7.67], [7.318, 8.254, 6.337], [10.27, 2.555, 22.913], [8.916, 9.559, 24.373], [3.665, 6.055, 24.383], [8.915, 6.054, 24.374], [10.283, 6.054, 22.906], [7.614, 4.302, 24.012], [10.283, 9.556, 22.904], [2.308, 9.606, 20.334], [6.325, 0.207, 13.608], [4.829, 9.49, 20.832], [2.368, 7.805, 24.013], [7.62, 7.806, 24.004], [7.457, 9.49, 20.656], [8.857, 0.819, 22.423], [6.466, 2.557, 24.441], [0.816, 5.887, 19.236], [6.11, 9.475, 19.076], [3.607, 4.297, 22.432], [6.351, 2.966, 13.935], [2.361, 0.807, 24.02], [2.079, 4.228, 19.056], [2.207, 6.141, 20.708], [10.02, 6.024, 20.864], [4.311, 8.446, 18.656], [3.73, 0.756, 20.316], [1.213, 2.555, 24.442], [6.136, 4.303, 22.628], [8.618, 4.481, 20.282], [3.704, 4.522, 20.288], [5.031, 6.055, 22.91], [0.887, 4.303, 22.63], [6.475, 6.06, 24.433], [2.366, 1.504, 19.065], [6.914, 4.183, 16.708], [3.62, 7.807, 22.428], [6.135, 0.809, 22.628], [5.019, 2.556, 22.919], [10.296, 1.587, 20.151], [8.76, 7.864, 20.147], [4.749, 6.177, 20.754], [6.476, 9.554, 24.434], [4.637, 4.057, 18.544], [6.146, 7.807, 22.616], [7.671, 2.677, 20.118], [7.614, 0.808, 24.012], [4.592, 2.59, 16.471], [5.03, 9.557, 22.912], [8.274, 9.983, 16.793], [3.657, 2.558, 24.401], [3.354, 7.784, 20.39], [8.858, 4.296, 22.424], [0.852, 0.057, 19.23], [1.224, 6.059, 24.437], [7.56, 0.451, 18.571], [3.664, 9.558, 24.384], [9.367, 0.353, 15.366], [0.887, 0.81, 22.629], [3.606, 0.819, 22.434], [5.058, 4.859, 16.15], [7.666, 8.27, 18.468], [2.362, 4.302, 24.019], [8.907, 2.557, 24.392], [7.174, 1.385, 16.24], [0.898, 7.806, 22.62], [7.619, 6.016, 19.742], [8.87, 7.807, 22.419], [8.51, 0.782, 20.342], [2.888, 3.039, 17.608], [10.035, 9.532, 20.612], [1.223, 9.552, 24.436], [4.47, 2.617, 20.834], [5.033, 0.713, 18.85], [9.746, 7.934, 14.052], [5.904, 8.082, 14.6], [9.757, 4.587, 18.723], [5.15, 5.651, 14.348], [3.792, 8.062, 16.202], [1.241, 4.134, 14.935], [8.657, 8.072, 15.96], [2.998, 4.684, 16.366], [3.067, 2.874, 13.804], [8.226, 6.214, 17.37], [4.827, 1.286, 14.649], [5.884, 6.629, 16.826], [1.035, 0.274, 15.566], [9.987, 7.272, 18.631], [2.413, 9.146, 12.844], [10.453, 2.604, 13.926], [2.245, 7.225, 18.416], [8.398, 2.817, 15.16], [1.028, 8.703, 14.85], [6.326, 2.413, 18.123], [8.648, 1.202, 12.806], [4.746, 3.937, 12.093]]}, "run_times": ["melt and quench of 2 cells with the learned potential PET-MAD, 64 runs (166 atoms): 2,301 to 6,951 s each on 4 vCPUs (AMD EPYC, Intel Xeon).", "r²SCAN relaxation in VASP, 128 runs (166 atoms): 1,410 to 22,341 s each on 16 vCPUs (AMD EPYC, Intel Xeon).", "HSE06 single point in VASP, 4 runs (166 atoms): 1,555 to 2,785 s each on 16 vCPUs (AMD EPYC, Intel Xeon)."]}